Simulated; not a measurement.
{"material": "Si₀.₇₅Ge₀.₂₅/Ge on Si₀.₇₅Ge₀.₂₅(110)", "family": "junctions of silicon, germanium and tin", "design": {"substrate": "Si0.75Ge0.25", "face": "110", "first": "Si0.75Ge0.25", "second": "Ge"}, "junction": "Si₀.₇₅Ge₀.₂₅/Ge on Si₀.₇₅Ge₀.₂₅(110)", "substrate": "Si0.75Ge0.25", "face": "110", "method": "VASP. Each layer is strained to the substrate's lattice and relaxed in r²SCAN+rVV10. Its band edges are HSE06's, plus the shift that spin–orbit coupling gives the valence edge in r²SCAN. A superlattice of the two, relaxed in r²SCAN, lines them up. An alloy's conduction edge is the centre of its lowest unfolded valley. Its valence edge comes from the centre of its cell's three top levels, split again by the standard three-band formula, with its parents' calculated splitting under this strain and the cell's own strength of spin–orbit coupling.", "check_against_measurements": {"summary": "Against 19 measured junctions on (001), the barrier for holes missed by 0.10 eV on average, which passed narrowly. Most were measured by only one laboratory each, 17 have pure silicon as one side, and only three differ in tin, by up to 10%. The four barriers for electrons all join silicon to alloys with at most 35% germanium, so those in germanium-rich or tin alloys are unchecked, as are junctions of germanium with its tin alloys, the (110) face and the gaps.", "properties": {"barrier for holes": {"bar": "met", "least_change_taken_as_resolved": "0.2 eV"}, "barrier for electrons": {"bar": "missed, with only four measured junctions against the six needed, though those were 0.05 eV off on average", "least_change_taken_as_resolved": "0.2 eV"}}}, "limits": "The atoms are at rest and the interfaces abrupt. Each layer is taken as coherent and uniform, whether or not it could be grown so. This method's gaps are mostly too small, by up to about 0.3 eV in cubic III–V compounds, 0.5 in cubic II–VI ones and 0.9 in ZnO, so it can close a narrow gap that is really open. Against the centre of the top levels in cells of 256 atoms, in r²SCAN without spin–orbit coupling, an alloy's valence edge was mostly within 0.04 eV, but up to 0.12 too low in alloys of very unlike anions, whose highest, partly localised level lay up to 0.18 above it. The small cell also mixes the valleys, so the conduction edge can lie 0.3 eV above the cell's lowest level, and is then uncertain by about 0.1.", "definition": "A barrier is the step in energy that a carrier meets in passing from the first layer into the second, as the mean of the superlattice's two interfaces. For electrons it is the second layer's conduction edge less the first's, and for holes the first layer's valence edge less the second's.", "barriers_eV": {"HSE06": {"electrons": 0.203, "holes": -0.772}, "HSE06 with spin–orbit coupling": {"electrons": 0.203, "holes": -0.806}}, "alignment_as_calculated": "of type II, with electrons in the first layer and holes in the second, whose edges lie 0.23 eV apart", "first_layer": {"material": "Si0.75Ge0.25", "cell": "one special quasirandom structure of 32 atoms", "unstrained_a_by_Vegards_law_A": 5.486, "mean_strain_in_plane_percent": 0.0, "strain_along_growth_axis_percent": -0.17, "mean_tensile_stress_in_plane_GPa": 0.2, "mean_bond_lengths_A": {"Ge–Ge": 2.43, "Si–Ge": 2.39, "Si–Si": 2.358}, "band_gap_eV": {"HSE06": 1.074, "HSE06 with spin–orbit coupling": 1.035}, "HSE06_valleys_above_conduction_edge_eV": {"Δ": [0.01, 0.01, 0.0], "X": [0.1, 0.13, 0.08], "L": [0.75, 0.77, 0.78, 0.79], "Γ": [2.07]}, "splitting_of_top_two_valence_bands_from_its_parents_under_this_strain_eV": 0.0, "small_cells_own_highest_level_above_the_valence_edge_eV": 0.007, "structure_before_relaxing": {"cell_A": [[7.758, 0.0, 0.0], [0.0, 10.972, 0.0], [0.0, 0.0, 7.758]], "symbols": ["Si", "Si", "Si", "Ge", "Si", "Si", "Si", "Si", "Ge", "Si", "Si", "Si", "Ge", "Si", "Si", "Si", "Si", "Si", "Si", "Si", "Si", "Ge", "Ge", "Si", "Ge", "Si", "Ge", "Si", "Si", "Ge", "Si", "Si"], "positions_A": [[0.0, 0.0, 0.97], [0.0, 1.372, 2.909], [1.94, 2.743, 2.909], [1.94, 4.114, 0.97], [0.0, 0.0, 4.849], [0.0, 1.372, 6.789], [1.94, 2.743, 6.789], [1.94, 4.114, 4.849], [0.0, 5.486, 0.97], [0.0, 6.858, 2.909], [1.94, 8.229, 2.909], [1.94, 9.6, 0.97], [0.0, 5.486, 4.849], [0.0, 6.858, 6.789], [1.94, 8.229, 6.789], [1.94, 9.6, 4.849], [3.879, 0.0, 0.97], [3.879, 1.372, 2.909], [5.819, 2.743, 2.909], [5.819, 4.114, 0.97], [3.879, 0.0, 4.849], [3.879, 1.372, 6.789], [5.819, 2.743, 6.789], [5.819, 4.114, 4.849], [3.879, 5.486, 0.97], [3.879, 6.858, 2.909], [5.819, 8.229, 2.909], [5.819, 9.6, 0.97], [3.879, 5.486, 4.849], [3.879, 6.858, 6.789], [5.819, 8.229, 6.789], [5.819, 9.6, 4.849]]}, "structure_after_relaxing": {"cell_A": [[7.758, 0.0, 0.0], [0.0, 10.972, 0.0], [0.0, 0.0, 7.745]], "symbols": ["Si", "Si", "Si", "Ge", "Si", "Si", "Si", "Si", "Ge", "Si", "Si", "Si", "Ge", "Si", "Si", "Si", "Si", "Si", "Si", "Si", "Si", "Ge", "Ge", "Si", "Ge", "Si", "Ge", "Si", "Si", "Ge", "Si", "Si"], "positions_A": [[0.008, 0.005, 0.972], [-0.003, 1.362, 2.912], [1.939, 2.7, 2.932], [1.931, 4.067, 0.971], [0.004, -0.0, 4.837], [0.023, 1.349, 6.769], [1.919, 2.726, 6.748], [1.955, 4.09, 4.836], [-0.018, 5.514, 0.972], [0.024, 6.888, 2.909], [1.939, 8.237, 2.909], [1.937, 9.601, 0.978], [0.006, 5.492, 4.837], [-0.003, 6.904, 6.773], [1.92, 8.263, 6.774], [1.933, 9.606, 4.831], [3.873, -0.021, 0.992], [3.883, 1.355, 2.908], [5.82, 2.723, 2.909], [5.826, 4.097, 0.999], [3.877, -0.026, 4.817], [3.854, 1.341, 6.773], [5.84, 2.75, 6.773], [5.802, 4.117, 4.809], [3.896, 5.484, 0.994], [3.855, 6.866, 2.932], [5.819, 8.243, 2.913], [5.823, 9.627, 0.952], [3.872, 5.464, 4.817], [3.882, 6.883, 6.748], [5.839, 8.27, 6.771], [5.826, 9.631, 4.858]]}}, "second_layer": {"material": "Ge", "cell": "four atoms", "unstrained_a_by_Vegards_law_A": 5.65, "mean_strain_in_plane_percent": -2.9, "strain_along_growth_axis_percent": 1.56, "mean_tensile_stress_in_plane_GPa": -5.6, "mean_bond_lengths_A": {"Ge–Ge": 2.413}, "band_gap_eV": {"HSE06": 0.506, "HSE06 with spin–orbit coupling": 0.432}, "HSE06_valleys_above_conduction_edge_eV": {"L": [0.58, 0.58, 0.0, 0.0], "X": [0.59, 0.59, 0.01], "Δ": [0.39, 0.39, 0.02], "Γ": [0.55]}, "r2SCAN_splitting_of_top_two_valence_bands_eV": 0.158, "structure_before_relaxing": {"cell_A": [[3.879, 0.0, 0.0], [0.0, 5.486, 0.0], [0.0, 0.0, 4.066]], "symbols": ["Ge", "Ge", "Ge", "Ge"], "positions_A": [[0.0, 0.0, 1.017], [0.0, 1.372, 3.05], [1.94, 2.743, 3.05], [1.94, 4.114, 1.017]]}, "structure_after_relaxing": {"cell_A": [[3.879, 0.0, 0.0], [0.0, 5.486, 0.0], [0.0, 0.0, 4.057]], "symbols": ["Ge", "Ge", "Ge", "Ge"], "positions_A": [[0.0, 0.018, 1.014], [-0.0, 1.353, 3.043], [1.94, 2.761, 3.043], [1.94, 4.096, 1.014]]}}, "superlattice_before_relaxing": {"cell_A": [[7.758, 0.0, 0.0], [0.0, 10.972, 0.0], [0.0, 0.0, 31.72]], "symbols": ["Si", "Si", "Si", "Ge", "Si", "Si", "Si", "Si", "Ge", "Si", "Si", "Si", "Ge", "Si", "Si", "Si", "Si", "Si", "Si", "Si", "Si", "Ge", "Ge", "Si", "Ge", "Si", "Ge", "Si", "Si", "Ge", "Si", "Si", "Si", "Si", "Si", "Ge", "Si", "Si", "Si", "Si", "Ge", "Si", "Si", "Si", "Ge", "Si", "Si", "Si", "Si", "Si", "Si", "Si", "Si", "Ge", "Ge", "Si", "Ge", "Si", "Ge", "Si", "Si", "Ge", "Si", "Si", "Ge", "Ge", "Ge", "Ge", "Ge", "Ge", "Ge", "Ge", "Ge", "Ge", "Ge", "Ge", "Ge", "Ge", "Ge", "Ge", "Ge", "Ge", "Ge", "Ge", "Ge", "Ge", "Ge", "Ge", "Ge", "Ge", "Ge", "Ge", "Ge", "Ge", "Ge", "Ge", "Ge", "Ge", "Ge", "Ge", "Ge", "Ge", "Ge", "Ge", "Ge", "Ge", "Ge", "Ge", "Ge", "Ge", "Ge", "Ge", "Ge", "Ge", "Ge", "Ge", "Ge", "Ge", "Ge", "Ge", "Ge", "Ge", "Ge", "Ge", "Ge", "Ge", "Ge", "Ge"], "positions_A": [[0.008, 0.005, 0.972], [7.756, 1.362, 2.912], [1.939, 2.7, 2.932], [1.931, 4.067, 0.971], [0.004, 10.972, 4.837], [0.023, 1.349, 6.769], [1.919, 2.726, 6.748], [1.955, 4.09, 4.836], [7.74, 5.514, 0.972], [0.024, 6.888, 2.909], [1.939, 8.237, 2.909], [1.937, 9.601, 0.978], [0.006, 5.492, 4.837], [7.755, 6.904, 6.773], [1.92, 8.263, 6.774], [1.933, 9.606, 4.831], [3.873, 10.951, 0.992], [3.883, 1.355, 2.908], [5.82, 2.723, 2.909], [5.826, 4.097, 0.999], [3.877, 10.946, 4.817], [3.854, 1.341, 6.773], [5.84, 2.75, 6.773], [5.802, 4.117, 4.809], [3.896, 5.484, 0.994], [3.855, 6.866, 2.932], [5.819, 8.243, 2.913], [5.823, 9.627, 0.952], [3.872, 5.464, 4.817], [3.882, 6.883, 6.748], [5.839, 8.27, 6.771], [5.826, 9.631, 4.858], [0.008, 0.005, 8.717], [7.756, 1.362, 10.657], [1.939, 2.7, 10.677], [1.931, 4.067, 8.716], [0.004, 10.972, 12.582], [0.023, 1.349, 14.514], [1.919, 2.726, 14.493], [1.955, 4.09, 12.581], [7.74, 5.514, 8.717], [0.024, 6.888, 10.654], [1.939, 8.237, 10.654], [1.937, 9.601, 8.724], [0.006, 5.492, 12.582], [7.755, 6.904, 14.518], [1.92, 8.263, 14.52], [1.933, 9.606, 12.577], [3.873, 10.951, 8.737], [3.883, 1.355, 10.653], [5.82, 2.723, 10.654], [5.826, 4.097, 8.745], [3.877, 10.946, 12.563], [3.854, 1.341, 14.519], [5.84, 2.75, 14.518], [5.802, 4.117, 12.554], [3.896, 5.484, 8.739], [3.855, 6.866, 10.678], [5.819, 8.243, 10.658], [5.823, 9.627, 8.698], [3.872, 5.464, 12.562], [3.882, 6.883, 14.493], [5.839, 8.27, 14.516], [5.826, 9.631, 12.604], [0.0, 0.018, 16.505], [0.0, 1.353, 18.534], [1.94, 2.761, 18.534], [1.94, 4.096, 16.505], [0.0, 0.018, 20.562], [0.0, 1.353, 22.591], [1.94, 2.761, 22.591], [1.94, 4.096, 20.562], [0.0, 0.018, 24.62], [0.0, 1.353, 26.648], [1.94, 2.761, 26.648], [1.94, 4.096, 24.62], [0.0, 0.018, 28.677], [0.0, 1.353, 30.706], [1.94, 2.761, 30.706], [1.94, 4.096, 28.677], [0.0, 5.504, 16.505], [0.0, 6.839, 18.534], [1.94, 8.247, 18.534], [1.94, 9.582, 16.505], [0.0, 5.504, 20.562], [0.0, 6.839, 22.591], [1.94, 8.247, 22.591], [1.94, 9.582, 20.562], [0.0, 5.504, 24.62], [0.0, 6.839, 26.648], [1.94, 8.247, 26.648], [1.94, 9.582, 24.62], [0.0, 5.504, 28.677], [0.0, 6.839, 30.706], [1.94, 8.247, 30.706], [1.94, 9.582, 28.677], [3.879, 0.018, 16.505], [3.879, 1.353, 18.534], [5.819, 2.761, 18.534], [5.819, 4.096, 16.505], [3.879, 0.018, 20.562], [3.879, 1.353, 22.591], [5.819, 2.761, 22.591], [5.819, 4.096, 20.562], [3.879, 0.018, 24.62], [3.879, 1.353, 26.648], [5.819, 2.761, 26.648], [5.819, 4.096, 24.62], [3.879, 0.018, 28.677], [3.879, 1.353, 30.706], [5.819, 2.761, 30.706], [5.819, 4.096, 28.677], [3.879, 5.504, 16.505], [3.879, 6.839, 18.534], [5.819, 8.247, 18.534], [5.819, 9.582, 16.505], [3.879, 5.504, 20.562], [3.879, 6.839, 22.591], [5.819, 8.247, 22.591], [5.819, 9.582, 20.562], [3.879, 5.504, 24.62], [3.879, 6.839, 26.648], [5.819, 8.247, 26.648], [5.819, 9.582, 24.62], [3.879, 5.504, 28.677], [3.879, 6.839, 30.706], [5.819, 8.247, 30.706], [5.819, 9.582, 28.677]]}, "superlattice_after_relaxing": {"cell_A": [[7.758, 0.0, 0.0], [0.0, 10.972, 0.0], [0.0, 0.0, 31.72]], "symbols": ["Si", "Si", "Si", "Ge", "Si", "Si", "Si", "Si", "Ge", "Si", "Si", "Si", "Ge", "Si", "Si", "Si", "Si", "Si", "Si", "Si", "Si", "Ge", "Ge", "Si", "Ge", "Si", "Ge", "Si", "Si", "Ge", "Si", "Si", "Si", "Si", "Si", "Ge", "Si", "Si", "Si", "Si", "Ge", "Si", "Si", "Si", "Ge", "Si", "Si", "Si", "Si", "Si", "Si", "Si", "Si", "Ge", "Ge", "Si", "Ge", "Si", "Ge", "Si", "Si", "Ge", "Si", "Si", "Ge", "Ge", "Ge", "Ge", "Ge", "Ge", "Ge", "Ge", "Ge", "Ge", "Ge", "Ge", "Ge", "Ge", "Ge", "Ge", "Ge", "Ge", "Ge", "Ge", "Ge", "Ge", "Ge", "Ge", "Ge", "Ge", "Ge", "Ge", "Ge", "Ge", "Ge", "Ge", "Ge", "Ge", "Ge", "Ge", "Ge", "Ge", "Ge", "Ge", "Ge", "Ge", "Ge", "Ge", "Ge", "Ge", "Ge", "Ge", "Ge", "Ge", "Ge", "Ge", "Ge", "Ge", "Ge", "Ge", "Ge", "Ge", "Ge", "Ge", "Ge", "Ge", "Ge", "Ge"], "positions_A": [[0.004, -0.013, 1.009], [7.755, 1.364, 2.926], [1.942, 2.693, 2.947], [1.941, 4.074, 1.002], [0.004, 10.97, 4.844], [0.024, 1.348, 6.772], [1.918, 2.726, 6.753], [1.955, 4.09, 4.842], [7.735, 5.479, 0.994], [0.023, 6.89, 2.906], [1.942, 8.235, 2.914], [1.942, 9.62, 1.007], [0.007, 5.493, 4.837], [7.755, 6.904, 6.775], [1.919, 8.261, 6.776], [1.931, 9.602, 4.836], [3.875, 10.963, 0.996], [3.883, 1.355, 2.917], [5.817, 2.716, 2.916], [5.818, 4.083, 1.006], [3.876, 10.939, 4.819], [3.853, 1.34, 6.772], [5.84, 2.749, 6.77], [5.802, 4.119, 4.808], [3.902, 5.481, 1.0], [3.856, 6.867, 2.936], [5.816, 8.24, 2.922], [5.816, 9.641, 0.98], [3.871, 5.463, 4.817], [3.883, 6.883, 6.749], [5.84, 8.269, 6.775], [5.828, 9.63, 4.865], [0.008, 0.003, 8.715], [7.755, 1.357, 10.652], [1.939, 2.692, 10.679], [1.931, 4.066, 8.722], [0.006, 10.971, 12.577], [0.027, 1.377, 14.483], [1.919, 2.747, 14.496], [1.956, 4.091, 12.574], [7.739, 5.514, 8.721], [0.024, 6.892, 10.658], [1.939, 8.24, 10.648], [1.936, 9.601, 8.72], [0.008, 5.485, 12.578], [7.759, 6.895, 14.514], [1.919, 8.238, 14.484], [1.932, 9.607, 12.568], [3.873, 10.949, 8.734], [3.883, 1.35, 10.65], [5.82, 2.716, 10.646], [5.826, 4.095, 8.742], [3.874, 10.943, 12.56], [3.85, 1.366, 14.494], [5.84, 2.747, 14.483], [5.801, 4.121, 12.534], [3.898, 5.485, 8.743], [3.855, 6.872, 10.679], [5.819, 8.249, 10.662], [5.823, 9.627, 8.699], [3.871, 5.458, 12.553], [3.879, 6.873, 14.484], [5.84, 8.237, 14.496], [5.827, 9.635, 12.612], [0.004, 0.037, 16.465], [0.001, 1.349, 18.515], [1.936, 2.767, 18.515], [1.93, 4.089, 16.471], [-0.0, 0.021, 20.551], [0.0, 1.352, 22.586], [1.94, 2.761, 22.584], [1.94, 4.094, 20.552], [0.0, 0.021, 24.622], [0.001, 1.357, 26.655], [1.94, 2.768, 26.649], [1.939, 4.096, 24.614], [-0.003, 0.019, 28.685], [-0.004, 1.323, 30.739], [1.939, 2.737, 30.702], [1.939, 4.095, 28.686], [0.005, 5.54, 16.482], [0.002, 6.838, 18.534], [1.936, 8.252, 18.524], [1.932, 9.563, 16.474], [-0.0, 5.502, 20.56], [0.0, 6.84, 22.587], [1.94, 8.251, 22.588], [1.941, 9.586, 20.555], [0.001, 5.506, 24.616], [0.0, 6.835, 26.648], [1.94, 8.246, 26.657], [1.94, 9.582, 24.624], [-0.001, 5.511, 28.684], [-0.004, 6.852, 30.71], [1.939, 8.274, 30.744], [1.94, 9.581, 28.69], [3.876, 0.004, 16.503], [3.879, 1.353, 18.524], [5.822, 2.765, 18.524], [5.828, 4.109, 16.498], [3.88, 0.025, 20.558], [3.879, 1.353, 22.592], [5.819, 2.761, 22.592], [5.818, 4.093, 20.56], [3.879, 0.02, 24.624], [3.879, 1.357, 26.654], [5.819, 2.767, 26.659], [5.819, 4.096, 24.623], [3.882, 0.02, 28.682], [3.883, 1.327, 30.732], [5.819, 2.762, 30.741], [5.819, 4.092, 28.7], [3.874, 5.507, 16.499], [3.878, 6.841, 18.529], [5.822, 8.252, 18.522], [5.827, 9.571, 16.476], [3.88, 5.506, 20.559], [3.879, 6.84, 22.588], [5.819, 8.251, 22.585], [5.818, 9.584, 20.553], [3.879, 5.505, 24.618], [3.879, 6.834, 26.65], [5.819, 8.244, 26.647], [5.819, 9.582, 24.619], [3.881, 5.511, 28.688], [3.883, 6.854, 30.715], [5.819, 8.284, 30.729], [5.819, 9.579, 28.674]]}, "run_times": ["r²SCAN+rVV10 relaxation of a strained layer in VASP, 2 runs (4 to 32 atoms): 198 to 1,126 s each on 16 vCPUs (AMD EPYC).", "r²SCAN and HSE06 levels of a strained layer in VASP, 2 runs (4 to 32 atoms): 234 to 722 s each on 16 vCPUs (AMD EPYC, Intel Xeon).", "r²SCAN levels of a strained layer, without and with spin–orbit coupling, in VASP, 2 runs (4 to 32 atoms): 76 to 534 s each on 16 vCPUs (AMD EPYC, Intel Xeon).", "r²SCAN relaxation of the superlattice in VASP (128 atoms): 1,639 s on 60 vCPUs (AMD EPYC)."]}